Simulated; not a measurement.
{"material": "AuZn", "structure_type": "space group Pm-3m", "space_group": "Pm-3m (221)", "method": "Plane-wave PAW DFT, on a perfect, fully ordered crystal. r²SCAN, PBEsol and RPBE each relaxed it at 0 K within its space group, and searched its primitive cell for a lower electronic or magnetic state. Each keeps its own lattice. The main method is r²SCAN, whose lattice and moments any further method takes, with no such search. Spin–orbit coupling is left out unless it's named. The linearised Boltzmann equation was solved with harmonic phonons and their couplings from density-functional perturbation theory. It leaves out thermal expansion, anharmonicity, defects, and scattering by other electrons or by spins. A mean resistivity is that of the mean conductivity. A mean free path is the Fermi surface's ρλ over the resistivity, unless it's weighted by the current.", "lab_check": "This method missed its lab check. At room temperature the main method differed from the measured phonon-limited resistivities of 10 compounds by a factor of 1.6 on average (7 too low). Studies of one compound can differ by 70%. It differed from 16 less certain values, most of which include defects' resistance, by a factor of 1.9 on average (15 too low).", "conventional_cell_by_method": {"r²SCAN": {"a_A": 3.1486}, "PBEsol": {"a_A": 3.1285}, "RPBE": {"a_A": 3.2213}}, "primitive_cell_in_r²SCAN": {"vectors_A": [[3.1486, 0.0, 0.0], [0.0, 3.1486, 0.0], [0.0, 0.0, 3.1486]], "fractional_sites": [["Au", 0.0, 0.0, 0.0], ["Zn", 0.5, 0.5, 0.5]]}, "doubts": ["Some of these results are doubtful; see the notes after them."], "by_method": {"r²SCAN": {"resistivity_uohm_cm": {"295 K": 10.5, "373 K": 13.3, "673 K": 23.9}, "at_295_K": {"mean_free_path_nm": 7.91, "current_weighted_mean_free_path_nm": 9.27}, "on_the_0_K_Fermi_surface": {"electron_phonon_coupling": 0.752, "transport_coupling": 0.942, "log_mean_phonon_meV": 4.59, "squared_plasma_energy_eV2": 93.3}}}, "no_result_at_295_K": {"PBEsol": "Its harmonic phonons have imaginary modes, of up to 1.2i meV, beside which the resistivity has no converged value. With any such modes left out, the bulk's mean came to 9.8 µΩ cm at 295 K, which may be far off.", "RPBE": "Its harmonic phonons have imaginary modes, of up to 1i meV, beside which the resistivity has no converged value. With any such modes left out, the bulk's mean came to 13.5 µΩ cm at 295 K, which may be far off.", "r²SCAN with spin–orbit coupling": "Its harmonic phonons have imaginary modes, of up to 1.6i meV, beside which the resistivity has no converged value. With any such modes left out, the bulk's mean came to 14.2 µΩ cm at 295 K, which may be far off."}, "no_result_at_373_K": {"PBEsol": "Its harmonic phonons have imaginary modes, of up to 1.2i meV, beside which the resistivity has no converged value. With any such modes left out, the bulk's mean came to 12.4 µΩ cm at 373 K, which may be far off.", "RPBE": "Its harmonic phonons have imaginary modes, of up to 1i meV, beside which the resistivity has no converged value. With any such modes left out, the bulk's mean came to 17.1 µΩ cm at 373 K, which may be far off.", "r²SCAN with spin–orbit coupling": "Its harmonic phonons have imaginary modes, of up to 1.6i meV, beside which the resistivity has no converged value. With any such modes left out, the bulk's mean came to 17.9 µΩ cm at 373 K, which may be far off."}, "no_result_at_673_K": {"PBEsol": "Its harmonic phonons have imaginary modes, of up to 1.2i meV, beside which the resistivity has no converged value. With any such modes left out, the bulk's mean came to 22.3 µΩ cm at 673 K, which may be far off.", "RPBE": "Its harmonic phonons have imaginary modes, of up to 1i meV, beside which the resistivity has no converged value. With any such modes left out, the bulk's mean came to 30.7 µΩ cm at 673 K, which may be far off.", "r²SCAN with spin–orbit coupling": "Its harmonic phonons have imaginary modes, of up to 1.6i meV, beside which the resistivity has no converged value. With any such modes left out, the bulk's mean came to 32 µΩ cm at 673 K, which may be far off."}, "mean_resistivity_at_295_K": {"over_copper's_in_the_same_functional": {"r²SCAN": 6.31}}, "convergence_in_r²SCAN_at_295_K": {"meshes": {"electrons": [20, 20, 20], "phonons": [4, 4, 4], "scattering": [20, 20, 20]}, "compared_with": {"electrons": [30, 30, 30], "phonons": [6, 6, 6], "scattering": [28, 28, 28]}, "largest_change_of_the_resistivity_along_an_axis_percent": -0.8}, "notes_on_the_results": {"doubts": ["In r²SCAN and r²SCAN with spin–orbit coupling the program warned that its phonons hadn't converged with their meshes.", "Its lattice has imaginary harmonic phonons at 295 K in PBEsol, RPBE and r²SCAN with spin–orbit coupling, of up to 1.6i meV. Whether the real crystal keeps this structure wasn't calculated."]}, "run_times": ["r²SCAN relaxation of the crystal, with a search for lower electronic states, in the DFT code (2 atoms): 28 s on 32 vCPUs (Intel Xeon).", "PBEsol relaxation of the crystal, with a search for lower electronic states, in the DFT code (2 atoms): 14 s on 32 vCPUs (AMD EPYC).", "RPBE relaxation of the crystal, with a search for lower electronic states, in the DFT code (2 atoms): 22 s on 32 vCPUs (Intel Xeon).", "r²SCAN phonons and phonon-limited resistivity, in the DFT code (2 atoms): 175 s on 32 vCPUs (Intel Xeon).", "PBEsol phonons and phonon-limited resistivity, in the DFT code, 2 runs (2 atoms): 40 to 46 s each on one H100.", "RPBE phonons and phonon-limited resistivity, in the DFT code (2 atoms): 232 s on 32 vCPUs (Intel Xeon).", "r²SCAN with spin–orbit coupling phonons and phonon-limited resistivity, in the DFT code, 2 runs (2 atoms): 41 to 48 s each on one H100.", "r²SCAN phonons and phonon-limited resistivity, in the DFT code, 2 runs (2 atoms): 51 to 65 s each on one H100.", "RPBE phonons and phonon-limited resistivity, in the DFT code (2 atoms): 41 s on one H100."]}